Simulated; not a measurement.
{"formula": "Cs2SO4", "space_group": "Pnma", "property": "point defect", "of": {"defect": "Cd on Cs's site", "site": ["Cs", "4c", 0.3264, 0.25, 0.9086]}, "method": {"name": "r²SCAN supercell at one k-point, searched from several starting structures in PBEsol, relaxed in VASP, given its energies by single points in our DFT code, corrected for its size, and set against HSE06's band edges", "program": "VASP 6.6.1 for the supercells' structures, with our DFT code for their energies, our DFT code for the band edges and the permittivity, and pydefect 0.10.1 for the correction", "known_error": "Twenty donors' levels were 0.15 eV from measured ones on average, but the seven deeper than 0.1 eV were 0.4 off and the worst 1.4; formation energies were 0.5 eV off for Schottky and Frenkel pairs, nearly all in halides, and a like calculation of neutral oxygen vacancies was 0.8 eV off. All those tests but the oxygen vacancies' had VASP's energies for the supercells, and not our DFT code's. The cells weren't relaxed again in our DFT code, which would usually change the energies only slightly. A capture's relaxation and emission peak are more sensitive to that."}, "notes": ["The remaining notes are on the crystal's structure and ground state.", "The gap in r²SCAN is typically 20 to 30% too narrow, by our tests."], "caution": "Some of these results are doubtful; see the notes after them.", "values": {"host_band_gap_eV": 7.02, "stable_charges": [1, -1], "transition_levels": [{"charges": "+1/-1", "above_valence_band_eV": 3.38, "below_conduction_band_eV": 3.64}], "formation_energy_with_fermi_level_at_valence_band_top_eV": {"+1": -1.59, "0": 1.89, "-1": 5.17, "-2": 12.5}, "formation_energy_with_fermi_level_in_mid_gap_eV": 1.66, "growth_for_these_energies": {"favours_the_defect": "most", "chemical_potentials_from_elements_at_0_K_eV": {"Cd": -0.58, "Cs": -2.76}, "in_equilibrium_with": ["solid CdO from the Materials Project", "solid CdS from the Materials Project", "solid Cs₂Cd₂(SO₄)₃ (structure by analogy)"]}, "capture_of_a_carrier": {"charge_before": 1, "captures": "electron", "zero_phonon_line_eV": 3.54, "relaxation_energy_eV": 2.44, "mean_phonon_energy_meV": null, "huang_rhys_factor": null, "classical_barrier_to_nonradiative_capture_eV": null, "emission_peak_if_radiative_eV": 1.1, "emission_width_at_300_K_eV": 0.9}}, "structure": {"cell": {"a": 8.279, "b": 6.259, "c": 10.962}, "sites": [["Cs", "4c", 0.0121, 0.25, 0.1982], ["Cs", "4c", 0.3264, 0.25, 0.9086], ["S", "4c", 0.2587, 0.25, 0.5828], ["O", "4c", 0.2026, 0.25, 0.4536], ["O", "4c", 0.4376, 0.25, 0.5881], ["O", "8d", 0.1949, 0.056, 0.6448]], "relaxed_in": "r²SCAN", "starting_structure": "a measured one from the Crystallography Open Database"}, "ground_state": {"method": "r²SCAN", "program": "our DFT code", "energy_above_hull_meV_per_atom": 0, "magnetic_order": "none"}, "notes_on_the_results": {"notes": ["Charges from +1 to −3 were calculated, in a supercell of 56 atoms whose images lie 10.4 Å apart. There, at one mean-value k-point, away from Γ, VASP relaxed 23 defect structures with PBEsol, and then, with r²SCAN, the best at each charge that the defect held. A relaxation stops, often at its first step in the second functional, once it is predicted to gain under 4 meV more in the first or 8 meV in the second, and that gain is counted. One that runs out of steps may have up to 50 meV left. The size correction (after Kumagai and Oba) uses a static permittivity of 6.4 to 7.0 by axis. Of two sites it is on the one that is lowest at a charge of +1, by 0.13 eV in PBEsol. Its other charges were started only there, and on another site its levels may differ.", "Aligned by the mean electrostatic potential, HSE06's valence-band top lies 0.84 eV below r²SCAN's, and its conduction-band bottom 0.15 eV above r²SCAN's, whose gap is 6.03 eV with the supercell's settings. Unless it is said below, a deep level stays put while those edges move, so its depth changes by that edge's shift.", "The formation energies and levels are from single points in our DFT code with r²SCAN, at the same k-point, on the structures that VASP relaxed: the perfect cell's and the defect's at charges of +1, 0, −1, −2 and −3. The elements' energies are our DFT code's too, as the chemical potentials are. The structures, the spins, the orbitals that decide which states count and the relaxation that follows a capture are VASP's. So are r²SCAN's own gap and band edges above, and the energy by which the perfect crystal traps a carrier, which therefore compares only roughly with the energies here.", "The level (+1/−1) takes more than one electron at once (negative U), and there the charge 0 lies 0.10 eV higher.", "At a charge of +1, it has 7 O at 2.15 to 3.78 Å and 3 S at 2.99 to 3.36 Å, where Cs had 11 O at 3.18 to 3.63 Å and 4 S at 3.58 to 3.73 Å (of which 1 S is now 4.49 Å away and 4 O are now 3.61 to 4.08 Å away), and lies 0.9 Å off the site, and 2 O atoms have moved 2.0 to 2.1 Å towards the defect's site. At a charge of −1, it has 11 O at 3.29 to 3.80 Å, 4 S at 3.69 to 3.89 Å and 3 Cs at 3.87 to 3.95 Å, where Cs had 11 O at 3.18 to 3.63 Å, 4 S at 3.58 to 3.73 Å and 1 Cs at 4.10 Å.", "At a charge of +1 the defect can capture an electron from the conduction-band bottom, which frees 3.54 eV. The atoms then rearrange, by 26.2 amu^½ Å in mass-weighted distance, and give 2.44 eV to phonons, so the emission peaks at 1.10 eV. Of that relaxation, 0.46 eV is the correction for the cell's size, mostly for the ions' polarisation beyond it. The motion and its forces are only those within the cell. An atom moves by 1.5 Å or more, so that distance is too long if a like site lies nearer. By the forces that set off that motion, the phonons' mean energy is 37 meV, and so the Huang–Rhys factor is 65. That makes the band 0.71 eV wide at half its height in the cold, and 0.90 eV at 300 K. The two states' parabolas cross 0.12 eV up, which is the classical barrier to capture without light. Any error in HSE06's gap passes into these energies. This capture is at the level (+1/0), 3.48 eV above the valence-band top and 3.54 eV below the conduction-band bottom. That isn't among the levels above, since the state at a charge of 0 misses being stable by 0.10 eV where it comes nearest. In that state, with one unpaired electron and 69% of the atoms' spin on one Cd, it has 7 O at 2.43 to 3.38 Å and 3 S at 3.24 to 3.39 Å, where Cs had 11 O at 3.18 to 3.63 Å and 4 S at 3.58 to 3.73 Å (of which 1 S is now 4.59 Å away and 4 O are now 3.91 to 4.35 Å away), and lies 0.9 Å off the site. One pair of parabolas doesn't describe so long a move, so the phonons' energy, the Huang–Rhys factor and the barrier can't be trusted. The electron is taken from its band's edge, though by this method it first traps itself in this crystal, by 0.71 eV, which would lower the zero-phonon line by as much. In our tests in GaN, this method's emission peaks were 0.15 to 0.9 eV too low.", "With the Fermi level at the valence-band top, the formation energy is 20.47 eV at a charge of −3. By these runs that charge is never stable, and in a larger cell the defect may not keep it.", "O₂ is taken as no richer than at 1000 K and 1 bar, and all else is at 0 K. With the Fermi level less than 1.59 eV above the valence-band top, or less than 1.85 eV below the conduction-band bottom, its energy is below zero, so it would form until it had pushed the Fermi level back.", "Only the nearest neighbours are listed, so longer bonds may be left out. HSE06 often makes so wide a gap too narrow, by a few tenths of an eV or, in the widest, by over 2 eV, so levels may lie further from one edge or both than is given, and one just inside the true gap may be missed. The edges' error also passes into the formation energies of charged states, and of those with a shallow or localised carrier.", "The remaining notes are on the crystal's structure and ground state.", "Learned potentials relaxed some other structures of this formula and put them higher, and DFT didn't calculate them, so one may still be lower."]}, "run_times": {"this_property": ["Our DFT code, r²SCAN single point (28 atoms, 24 k-points): 21 s on 4 vCPUs (Intel Xeon).", "Our DFT code, HSE06 single point with band energies (28 atoms, 12 k-points, bands at 1 k-point): 99 s on 16 vCPUs (Intel Xeon).", "Our DFT code, r²SCAN single point with band energies (28 atoms, 54 k-points, bands at 4 k-points): 9 s on 16 vCPUs (AMD EPYC).", "Our DFT code, r²SCAN DFPT Γ-point phonons, permittivity and Born charges with their ground state (28 atoms, 24 k-points, further k-points of its own for the field's response): 76 s on 16 vCPUs (AMD EPYC).", "pydefect, finite-size charge corrections, 24 runs: 1 to 3 s each on 4 vCPUs (AMD EPYC), summing to 63 s.", "Our DFT code, r²SCAN single point, 6 runs (56 atoms, 1 k-point): from 23 s to 2.5 min (spin-polarised, charged cell) on 4 vCPUs (Intel Xeon), summing to 9.7 min.", "Its runs, timed or not, include those on the perfect crystal, and any on an element, but not those behind its hull of competing phases."]}}